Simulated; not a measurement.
{"subject": "A step of wet etching: the Ge–Si bond of GeH(SiH₃)₂–SiH₃, attacked in water by HO₂⁻, as an oxidant, with 3 further water molecules", "context": "The cluster is a free molecule that stands for one site of SiGe, with no lattice to hold it. The etchant is met in the SC-1 clean. Clusters and etchants are crossed systematically, so this needn't be a workable etch, and one step's rate isn't a film's etch rate.", "cluster_smiles": "[SiH3][GeH:1]([SiH3])[SiH3:2]", "etchant_smiles": "[O-:3][OH:4]", "numbered_atoms": "1 is the centre, 2 leaves it, and 3 or an atom like it attacks, and parts from 4. Protons on N, O, S and halogens are free to move, so the names are of the starting forms.", "total_charge": -1, "method": {"search": "A learned potential (OrbMol-v2), with a correction for the solvent that we fitted to DFT, searched at random for the complexes, intermediates and saddles, with protons passing directly or by way of the other molecules. It kept only paths on which the named etchant breaks the named bond, though a water may bind the centre too, and which leave the cluster's other bonds whole. So an attack by another of the molecules, on another bond or on a capping group may be faster. Most of that search ran on a quicker network that we taught to copy the potential, which then refined the lowest. All structures are closed shells, so no path by way of radicals, or of the solid's own electrons and holes, was searched.", "structures_and_vibrations": "B3LYP-D4 in PySCF, in a C-PCM continuum of water with SMD's radii (but at least 2 Å for metals), then converged the lowest candidates, followed each saddle downhill to both its ends by relaxations in short steps, and gave the vibrations, by differences of its forces. Its basis is def2-SVP on H to F, and def2-TZVP on heavier atoms without the main groups' f functions, with diffuse functions on N, chalcogens and halogens. Every structure, vibration and energy here is from DFT or beyond. ", "energies": "Final energies are single points by PySCF, in the def2-TZVPD basis with density fitting, in SMD's continuum of water at 25 °C, with SMD18's radii for Br and I and at least 2 Å for each metal. Elements past Kr have def2's scalar-relativistic core potentials, and there is no other relativity, no spin–orbit coupling and no counterpoise correction. The second continuum is C-PCM, with 1.2 times the van der Waals radii (1.32 Å for H, and at least 2.4 Å for metals) and no surface tensions. The values in a vacuum are on the same structures. There most ions with two or more negative charges don't bind their last electrons, which only the basis holds in. CCSD(T) is a composite estimate of its basis limit in a vacuum, with ωB97M-V's solvation energy added: Hartree–Fock in quadruple zeta, MP2's correlation extrapolated from triple and quadruple zeta (both by PySCF), and Psi4's DLPNO-CCSD(T) less its local MP2 in triple zeta, with its normal cut-offs, but for a tight one on pairs and looser ones on triples. The bases are jun-cc-pV(n+d)Z for H, B to F and Al to Cl, cc-pwCVnZ for the d block, and aug-cc-pwCVnZ less its highest diffuse shell for the heavier p block, with core potentials from Cu on. The d block's outer cores and the heavier p block's d shells are correlated, and other cores are frozen. On 14 small reactions of ours, the local approximation was 0.014 eV (0.6% of their mean size) from canonical CCSD(T) on average, and at most 0.04 eV (3%), and bound every complex a little too weakly.", "charges_and_bond_orders": "Charges, Wiberg's bond orders (both in intrinsic atomic orbitals) and frontier levels are ωB97M-V's in SMD. Atoms are numbered by their lines in that point's own structure, and angles are in degrees.", "free_energies": "A free energy adds to each method's energy the zero-point and thermal terms of a rigid rotor and harmonic oscillator, with Grimme's free-rotor entropy for soft modes, at 1 mol/L. Each state is the lowest arrangement that was found for it, with no symmetry number or entropy of conformers, so values are for one bond. Changes of conformer and of hydrogen bonds, the moves of protons away from an intermediate's centre or within the reactants' and products' complexes, and a metal's uptake of water are all taken to be fast.", "barriers_and_rates": "The barrier is the largest rise in free energy along the path, from the separate reactants, their complex, or any intermediate that is reached before that rise's top. B3LYP-D4, with estimated thermal terms, judges which minima off the path are so reached. But where such a minimum seemed deep enough to raise the barrier, and its way in lay within about 30 kJ/mol of that top, ωB97M-V at 25 °C settles it for all methods. Every method's barrier is along the path that is lowest by ωB97M-V, which needn't be its own lowest. Rates are Eyring's, with no tunnelling or recrossing. The continuum is that of pure water at 25 °C at every temperature, which is a rough stand-in for a hot or concentrated bath, and its own entropy is counted in the energy. Bringing molecules together costs a gas's entropy here, so a barrier from the separate reactants probably grows too fast with temperature, by roughly 15 kJ/mol in 100 K, and these rates give no reliable activation energy."}, "known_errors": "These calculations missed their check against measurements, in every method. On 31 measured rates of molecules in water, ωB97M-V's barriers are 13 kJ/mol (17%) off on average, which is over a hundredfold in rate. It orders 49 of 53 clearly different pairs of molecules' rates rightly, but its differences are about as far off as the measured ones are large. Against 19 etch rates of Si, Ge and their compounds, each taken as one site's barrier, it's 27 kJ/mol (30%) off, and orders only 16 of 21 clear pairs rightly, so it doesn't predict selectivities. Its 22 activation energies are 30 kJ/mol (51%) too low on average. No molecule tested an oxidation, fluoride's attack on Si, or any bond of Si or Ge but Si–O, and nothing tested HfO₂, ZrO₂, a low-k film or any III–V compound but AlN. For bonds of Ge, ωB97M-V rightly makes SiGe slower than Si in TMAH, but with a barrier 40 kJ/mol (46%) too high. That of Ge in H₂O₂ is 57 (83%) too high, which wrongly makes it slower than Si there, though it really etches far faster. In our oxidations by peroxides, ωB97M-V is on average 14 kJ/mol (about 12% of the barrier) above CCSD(T) at 100 highest saddles whose O–O is over 1.7 Å, by up to 49, but on average level with it at 292 shorter ones. So a barrier with a long O–O is probably too high, and its choice between two mechanisms with unlike O–O lengths is unreliable. The products' complex is the lowest oxidised form that was found, which may lie further steps beyond the last saddle. In our own tests, three new searches in place of the one, with an earlier and less thorough way of following them up, moved 102 barriers by 4 kJ/mol (6%) on average, 13 of them by over 10, and by at most 26. Converging and vibrating the structures again in a triple-zeta basis on every atom moved 21 smaller cases' barriers by 1.2 kJ/mol (1.4%) on average, and by at most 4. The forces leave out the grid's response. Adding it, on a finer grid, moved 34 structures' free energies by 0.3 kJ/mol on average (0.4% of a typical barrier), and by at most 3.", "separate_reactants": {"about": "The zero of every level is the cluster alone at 1 mol/L, and the etchant together with its waters at 1 mol/L, each in the continuum. The etchant's waters are arranged as in a further search, for forms with fewer hydrogen bonds, whose softer vibrations lower the free energy. ", "cluster": {"centre": "Ge2", "centre's_charge": -0.13, "centre's_neighbours": [{"atoms": "Ge2–Si4", "group": "SiH₃, which leaves", "length_ang": 2.391, "bond_order": 0.99, "charge": 0.45}, {"atoms": "Ge2–Si1", "group": "SiH₃", "length_ang": 2.391, "bond_order": 0.99, "charge": 0.45, "angle_from_the_leaving_atom": 110}, {"atoms": "Ge2–Si3", "group": "SiH₃", "length_ang": 2.391, "bond_order": 0.99, "charge": 0.45, "angle_from_the_leaving_atom": 110}, {"atoms": "Ge2–H8", "group": "H", "length_ang": 1.547, "bond_order": 0.97, "charge": -0.05, "angle_from_the_leaving_atom": 108}], "highest_filled_eV": -9.609, "lowest_empty_eV": 1.008}, "etchant_with_its_waters": {"molecules": "HO₂⁻ + 3 H₂O", "highest_filled_eV": -8.871, "imaginary_modes_counted_as_real_per_cm": ["54i"]}}, "mechanism": "oxidation in several steps", "lowest_path_found": [{"point": "the reactants' complex", "molecules": "GeSi₃H₁₀ + HO₂⁻ + 3 H₂O", "free_energy_at_25_C_kJ_per_mol": {"ωB97M-V": 38.3, "PBE0-D3(BJ)": 43.2, "r²SCAN-D4": 38.1, "LC-ωPBE-D3(BJ)": 43.9, "ωB97M-V in C-PCM": 38.7}, "energy_without_thermal_terms_by_ωB97M-V_kJ_per_mol": -32.8, "centre": "Ge2", "centre's_charge": -0.11, "centre's_neighbours": [{"atoms": "Ge2–Si4", "group": "SiH₃, which leaves", "length_ang": 2.384, "bond_order": 0.99, "charge": 0.46}, {"atoms": "Ge2–Si1", "group": "SiH₃", "length_ang": 2.384, "bond_order": 0.99, "charge": 0.46, "angle_from_the_leaving_atom": 110}, {"atoms": "Ge2–Si3", "group": "SiH₃", "length_ang": 2.392, "bond_order": 0.99, "charge": 0.44, "angle_from_the_leaving_atom": 111}, {"atoms": "Ge2–H13", "group": "H", "length_ang": 1.555, "bond_order": 0.95, "charge": -0.08, "angle_from_the_leaving_atom": 109}], "imaginary_modes_counted_as_real_per_cm": ["90i"]}, {"point": "saddle 1", "what": "Between the two ends of its descents, Si4–O5 forms.", "unstable_mode_per_cm": "46i", "that_mode_mostly_changes": ["Si4–O5"], "free_energy_at_25_C_kJ_per_mol": {"ωB97M-V": 48.0, "PBE0-D3(BJ)": 51.3, "r²SCAN-D4": 47.5, "LC-ωPBE-D3(BJ)": 55.0, "ωB97M-V in C-PCM": 44.3}, "energy_without_thermal_terms_by_ωB97M-V_kJ_per_mol": -27.7, "centre": "Ge2", "centre's_charge": -0.12, "centre's_neighbours": [{"atoms": "Ge2–Si4", "group": "SiH₃, which leaves", "length_ang": 2.384, "bond_order": 0.98, "charge": 0.49}, {"atoms": "Ge2–Si1", "group": "SiH₃", "length_ang": 2.388, "bond_order": 0.99, "charge": 0.45, "angle_from_the_leaving_atom": 117}, {"atoms": "Ge2–Si3", "group": "SiH₃", "length_ang": 2.391, "bond_order": 1.0, "charge": 0.44, "angle_from_the_leaving_atom": 110}, {"atoms": "Ge2–H13", "group": "H", "length_ang": 1.556, "bond_order": 0.95, "charge": -0.08, "angle_from_the_leaving_atom": 109}], "other_changing_bonds": [{"atoms": "Si4–O5", "length_ang": 2.473, "bond_order": 0.12}]}, {"point": "intermediate 1", "what": "an intermediate with the bond whole", "molecules": "GeSi₃H₁₁O₂⁻ + 3 H₂O", "free_energy_at_25_C_kJ_per_mol": {"ωB97M-V": 22.9, "PBE0-D3(BJ)": 24.2, "r²SCAN-D4": 20.2, "LC-ωPBE-D3(BJ)": 39.4, "ωB97M-V in C-PCM": 14.5}, "energy_without_thermal_terms_by_ωB97M-V_kJ_per_mol": -51.4, "centre": "Ge2", "centre's_charge": -0.28, "centre's_neighbours": [{"atoms": "Ge2–Si4", "group": "SiH₃(O), which leaves", "length_ang": 2.627, "bond_order": 0.63, "charge": 0.74}, {"atoms": "Ge2–Si1", "group": "SiH₃", "length_ang": 2.408, "bond_order": 1.01, "charge": 0.37, "angle_from_the_leaving_atom": 107}, {"atoms": "Ge2–Si3", "group": "SiH₃", "length_ang": 2.405, "bond_order": 1.01, "charge": 0.38, "angle_from_the_leaving_atom": 117}, {"atoms": "Ge2–H13", "group": "H", "length_ang": 1.575, "bond_order": 0.94, "charge": -0.11, "angle_from_the_leaving_atom": 126}]}, {"point": "held point 1", "what": "No lower saddle was found for this part, in which Ge2–Si4 breaks. In its place this is the structure relaxed with Ge2–Si4 held apart, from which DFT falls to the bonded side when it's let go.", "force_left_on_that_bond_eV_per_ang": 0.14, "free_energy_at_25_C_kJ_per_mol": {"ωB97M-V": 25.5, "PBE0-D3(BJ)": 38.1, "r²SCAN-D4": 32.8, "LC-ωPBE-D3(BJ)": 56.5, "ωB97M-V in C-PCM": 13.9}, "energy_without_thermal_terms_by_ωB97M-V_kJ_per_mol": -39.4, "centre": "Ge2", "centre's_charge": -0.54, "centre's_neighbours": [{"atoms": "Ge2–Si4", "group": "SiH₃(O), which leaves", "length_ang": 3.905, "bond_order": 0.06, "charge": 0.98}, {"atoms": "Ge2–Si1", "group": "SiH₃", "length_ang": 2.427, "bond_order": 1.03, "charge": 0.34, "angle_from_the_leaving_atom": 107}, {"atoms": "Ge2–Si3", "group": "SiH₃", "length_ang": 2.429, "bond_order": 1.03, "charge": 0.34, "angle_from_the_leaving_atom": 82}, {"atoms": "Ge2–H13", "group": "H", "length_ang": 1.6, "bond_order": 0.94, "charge": -0.13, "angle_from_the_leaving_atom": 158}]}, {"point": "intermediate 2", "what": "an intermediate with the bond broken and nothing in its place", "molecules": "GeSi₂H₇⁻ + SiH₄O₂ + 3 H₂O", "free_energy_at_25_C_kJ_per_mol": {"ωB97M-V": 17.3, "PBE0-D3(BJ)": 26.6, "r²SCAN-D4": 21.8, "LC-ωPBE-D3(BJ)": 46.2, "ωB97M-V in C-PCM": 7.9}, "energy_without_thermal_terms_by_ωB97M-V_kJ_per_mol": -54.4, "centre": "Ge2", "centre's_charge": -0.53, "centre's_neighbours": [{"atoms": "Ge2–Si4", "group": "SiH₃(O), which leaves", "length_ang": 4.248, "bond_order": 0, "charge": 1.01}, {"atoms": "Ge2–Si1", "group": "SiH₃", "length_ang": 2.427, "bond_order": 1.03, "charge": 0.34, "angle_from_the_leaving_atom": 83}, {"atoms": "Ge2–Si3", "group": "SiH₃", "length_ang": 2.426, "bond_order": 1.03, "charge": 0.35, "angle_from_the_leaving_atom": 77}, {"atoms": "Ge2–H13", "group": "H", "length_ang": 1.6, "bond_order": 0.94, "charge": -0.13, "angle_from_the_leaving_atom": 171}], "imaginary_modes_counted_as_real_per_cm": ["23i"]}, {"point": "saddle 2", "what": "Between the two ends of its descents, Ge2–O6 forms and O5–O6 breaks.", "unstable_mode_per_cm": "414i", "that_mode_mostly_changes": ["O5–O6", "Ge2–O6"], "free_energy_at_25_C_kJ_per_mol": {"ωB97M-V": 54.1, "PBE0-D3(BJ)": 60.7, "r²SCAN-D4": 34.1, "LC-ωPBE-D3(BJ)": 97.7, "ωB97M-V in C-PCM": 50.7}, "energy_without_thermal_terms_by_ωB97M-V_kJ_per_mol": -3.6, "centre": "Ge2", "centre's_charge": -0.49, "centre's_neighbours": [{"atoms": "Ge2–Si4", "group": "SiH₃(O), which leaves", "length_ang": 5.195, "bond_order": 0, "charge": 1.02}, {"atoms": "Ge2–Si1", "group": "SiH₃", "length_ang": 2.42, "bond_order": 1.03, "charge": 0.34, "angle_from_the_leaving_atom": 123}, {"atoms": "Ge2–Si3", "group": "SiH₃", "length_ang": 2.422, "bond_order": 1.03, "charge": 0.35, "angle_from_the_leaving_atom": 102}, {"atoms": "Ge2–O6", "group": "OH(O)", "length_ang": 2.91, "bond_order": 0.1, "charge": -0.39, "hydrogen_bonds_accepted": 1, "angle_from_the_leaving_atom": 17}, {"atoms": "Ge2–H13", "group": "H", "length_ang": 1.596, "bond_order": 0.94, "charge": -0.13, "angle_from_the_leaving_atom": 134}], "other_changing_bonds": [{"atoms": "O5–O6", "length_ang": 1.588, "bond_order": 0.89}], "other_imaginary_modes_counted_as_real_per_cm": ["14i"]}, {"point": "the products' complex", "molecules": "GeSi₂H₈O + SiH₃O⁻ + 3 H₂O", "free_energy_at_25_C_kJ_per_mol": {"ωB97M-V": -390.7, "PBE0-D3(BJ)": -373.5, "r²SCAN-D4": -388.0, "LC-ωPBE-D3(BJ)": -379.8, "ωB97M-V in C-PCM": -392.5}, "energy_without_thermal_terms_by_ωB97M-V_kJ_per_mol": -468.8, "centre": "Ge2", "centre's_charge": 0.49, "centre's_neighbours": [{"atoms": "Ge2–Si4", "group": "SiH₃(O), which leaves", "length_ang": 4.619, "bond_order": 0, "charge": 1.0}, {"atoms": "Ge2–Si1", "group": "SiH₃", "length_ang": 2.403, "bond_order": 0.96, "charge": 0.4}, {"atoms": "Ge2–Si3", "group": "SiH₃", "length_ang": 2.401, "bond_order": 0.97, "charge": 0.4}, {"atoms": "Ge2–O7", "group": "OH", "length_ang": 1.827, "bond_order": 0.76, "charge": -0.88, "hydrogen_bonds_accepted": 1}, {"atoms": "Ge2–H13", "group": "H", "length_ang": 1.545, "bond_order": 0.95, "charge": -0.08}], "imaginary_modes_counted_as_real_per_cm": ["6i"]}], "barrier": {"at_25_C_kJ_per_mol": {"ωB97M-V": 54.1, "PBE0-D3(BJ)": 60.7, "r²SCAN-D4": 47.5, "LC-ωPBE-D3(BJ)": 97.7, "ωB97M-V in C-PCM": 50.7}, "range_over_the_methods_kJ_per_mol": 50.2, "that_range_as_percent_of_ωB97M-V's_barrier": 93, "by_ωB97M-V_it_runs": "from the separate reactants to saddle 2", "its_parts_by_ωB97M-V_kJ_per_mol": {"energy_in_a_vacuum": -73.3, "the_continuum": 69.7, "zero_point_energy": 5.2, "thermal_enthalpy": 0.9, "minus_T_times_entropy": 51.6}, "the_same_rise_by_the_structures'_B3LYP-D4_kJ_per_mol": 63.3}, "rates": [{"celsius": 25, "barrier_by_ωB97M-V_kJ_per_mol": 54.1, "log10_of_the_rate_per_second_with_1_mol_per_L_of_etchant": {"ωB97M-V": 3.3, "PBE0-D3(BJ)": 2.2, "r²SCAN-D4": 4.5, "LC-ωPBE-D3(BJ)": -4.3, "ωB97M-V in C-PCM": 3.9}, "log10_of_the_dilute_rate_constant_from_the_separate_reactants_by_ωB97M-V_L_per_mol_s": 3.3}, {"celsius": 80, "barrier_by_ωB97M-V_kJ_per_mol": 63.5, "log10_of_the_rate_per_second_with_1_mol_per_L_of_etchant": {"ωB97M-V": 3.5, "PBE0-D3(BJ)": 2.5, "r²SCAN-D4": 4.1, "LC-ωPBE-D3(BJ)": -3.0, "ωB97M-V in C-PCM": 4.0}}], "another_path": {"mechanism": "oxidation in several steps", "points": ["the reactants' complex", "saddle 1", "intermediate 1", {"point": "saddle 3", "what": "Between the two ends of its descents, Ge2–O6 forms, Ge2–Si4 breaks and O5–O6 breaks.", "unstable_mode_per_cm": "365i", "that_mode_mostly_changes": ["O5–O6", "Ge2–O6"], "free_energy_at_25_C_kJ_per_mol": {"ωB97M-V": 59.1, "PBE0-D3(BJ)": 52.8, "r²SCAN-D4": 26.7, "LC-ωPBE-D3(BJ)": 94.3, "ωB97M-V in C-PCM": 51.4}, "energy_without_thermal_terms_by_ωB97M-V_kJ_per_mol": -10.3, "centre": "Ge2", "centre's_charge": -0.31, "centre's_neighbours": [{"atoms": "Ge2–Si4", "group": "SiH₃(O), which leaves", "length_ang": 2.863, "bond_order": 0.35, "charge": 0.86}, {"atoms": "Ge2–Si1", "group": "SiH₃", "length_ang": 2.41, "bond_order": 1.01, "charge": 0.37, "angle_from_the_leaving_atom": 115}, {"atoms": "Ge2–Si3", "group": "SiH₃", "length_ang": 2.409, "bond_order": 1.01, "charge": 0.38, "angle_from_the_leaving_atom": 128}, {"atoms": "Ge2–O6", "group": "O(O)(Si)", "length_ang": 2.74, "bond_order": 0.13, "charge": -0.57, "hydrogen_bonds_accepted": 1, "angle_from_the_leaving_atom": 36}, {"atoms": "Ge2–H13", "group": "H", "length_ang": 1.584, "bond_order": 0.94, "charge": -0.11, "angle_from_the_leaving_atom": 106}], "other_changing_bonds": [{"atoms": "O5–O6", "length_ang": 1.611, "bond_order": 0.86}]}, "the products' complex"], "barrier_at_25_C_kJ_per_mol": {"ωB97M-V": 59.1, "PBE0-D3(BJ)": 52.8, "r²SCAN-D4": 47.5, "LC-ωPBE-D3(BJ)": 94.3, "ωB97M-V in C-PCM": 51.4}}, "ways_into_side_wells": [{"from": "the reactants' complex", "to": "an intermediate with the bond whole", "point": "saddle 4", "what": "Between the two ends of its descents, Si4–O9 forms and H25 moves from O9 to O5.", "unstable_mode_per_cm": "291i", "that_mode_mostly_changes": ["O9–H25", "O5–H25"], "free_energy_at_25_C_kJ_per_mol": {"ωB97M-V": 64.1, "PBE0-D3(BJ)": 64.3, "r²SCAN-D4": 60.3, "LC-ωPBE-D3(BJ)": 68.1, "ωB97M-V in C-PCM": 61.5}, "energy_without_thermal_terms_by_ωB97M-V_kJ_per_mol": -3.9, "centre": "Ge2", "centre's_charge": -0.13, "centre's_neighbours": [{"atoms": "Ge2–Si4", "group": "SiH₃(O), which leaves", "length_ang": 2.39, "bond_order": 0.96, "charge": 0.51}, {"atoms": "Ge2–Si1", "group": "SiH₃", "length_ang": 2.392, "bond_order": 0.99, "charge": 0.43, "angle_from_the_leaving_atom": 109}, {"atoms": "Ge2–Si3", "group": "SiH₃", "length_ang": 2.39, "bond_order": 1.0, "charge": 0.44, "angle_from_the_leaving_atom": 110}, {"atoms": "Ge2–H13", "group": "H", "length_ang": 1.546, "bond_order": 0.95, "charge": -0.07, "angle_from_the_leaving_atom": 116}], "other_changing_bonds": [{"atoms": "Si4–O9", "length_ang": 2.295, "bond_order": 0.18}, {"atoms": "O5–H25", "length_ang": 1.135, "bond_order": 0.5}, {"atoms": "O9–H25", "length_ang": 1.304, "bond_order": 0.36}]}, {"from": "an intermediate with the bond whole", "to": "an intermediate with the bond broken and nothing in its place", "point": "saddle 5", "what": "Between the two ends of its descents, Ge2–Si4 breaks.", "unstable_mode_per_cm": "228i", "that_mode_mostly_changes": ["Si4–O9", "Ge2–Si4", "Si4–H18"], "free_energy_at_25_C_kJ_per_mol": {"ωB97M-V": 64.7, "PBE0-D3(BJ)": 66.2, "r²SCAN-D4": 63.8, "LC-ωPBE-D3(BJ)": 78.2, "ωB97M-V in C-PCM": 61.2}, "energy_without_thermal_terms_by_ωB97M-V_kJ_per_mol": -13.5, "centre": "Ge2", "centre's_charge": -0.23, "centre's_neighbours": [{"atoms": "Ge2–Si4", "group": "SiH₃(O), which leaves", "length_ang": 2.519, "bond_order": 0.73, "charge": 0.71}, {"atoms": "Ge2–Si1", "group": "SiH₃", "length_ang": 2.402, "bond_order": 0.99, "charge": 0.4, "angle_from_the_leaving_atom": 106}, {"atoms": "Ge2–Si3", "group": "SiH₃", "length_ang": 2.399, "bond_order": 1.0, "charge": 0.4, "angle_from_the_leaving_atom": 115}, {"atoms": "Ge2–H13", "group": "H", "length_ang": 1.574, "bond_order": 0.91, "charge": -0.11, "angle_from_the_leaving_atom": 126}], "other_changing_bonds": [{"atoms": "Si4–O9", "length_ang": 1.795, "bond_order": 0.49}, {"atoms": "Si4–H18", "length_ang": 1.538, "bond_order": 0.81}]}], "net_reaction": {"about": "That bond's reaction with the neutral reagent, between separate molecules in the continuum with no explicit water, each at 1 mol/L but for water, which is pure. The path's own products may differ from these, as by taking up water. Against eight measured equilibria, ωB97M-V's net reactions are 28 kJ/mol (109%) too favourable for the four in which HF replaces a borate's OH, and 6 (47%) off on average for the rest.", "smiles": "OO + [SiH3][GeH]([SiH3])[SiH3] >> O + [SiH3][O][GeH]([SiH3])[SiH3]", "free_energy_at_25_C_kJ_per_mol": {"ωB97M-V": -410.6, "PBE0-D3(BJ)": -389.5, "r²SCAN-D4": -400.3, "LC-ωPBE-D3(BJ)": -403.6, "CCSD(T)": -415.7, "ωB97M-V in C-PCM": -409.4}, "energy_without_thermal_terms_by_ωB97M-V_kJ_per_mol": -423.3}, "other_saddles_or_held_points": {"about": "These are the structures' own B3LYP-D4 energies, with no thermal terms, above the reactants' complex. None is on the paths above.", "list": [{"between": ["the products' complex", "an intermediate with the bond broken and nothing in its place"], "is_a_saddle": true, "energy_kJ_per_mol": 20.1, "changing_bonds_ang": ["Ge–O 2.77", "O–O 1.60"]}]}, "starts_in_the_search": 8993, "series": ["Ge–SiH₃, with H or SiH₃ on the centre, in which what changes is the number of SiH₃ groups on the centre", "GeH–SiH₃, with SiH₃ or GeH₃ on the centre, in which what changes is the number of GeH₃ groups on the centre", "MH with three M′H₃ groups, one of which leaves, in which what changes is the elements M and M′", "GeH(SiH₃)₂–SiH₃ with each etchant"], "structures_ang": {"the separate cluster": ["Si 1.517 1.681 0.146", "Ge -0.335 0.299 -0.470", "Si 0.434 -1.801 -1.315", "Si -1.781 -0.033 1.405", "H 1.044 3.000 0.644", "H 2.298 1.022 1.225", "H 2.415 1.908 -1.017", "H -1.134 1.016 -1.584", "H 1.203 -2.516 -0.263", "H -0.711 -2.656 -1.726", "H 1.320 -1.600 -2.492", "H -2.950 -0.870 1.029", "H -2.279 1.270 1.921", "H -1.041 -0.719 2.496"], "the reactants' complex": ["Si 2.399 -1.492 -0.443", "Ge 1.645 -0.208 1.419", "Si -0.514 -0.946 2.138", "Si 1.591 2.104 0.841", "O -0.096 0.387 -1.060", "O 0.345 0.828 -2.384", "O -3.740 -0.392 -0.709", "O -1.448 -1.753 -1.556", "O -2.137 1.908 -0.633", "H 2.756 -0.617 -1.590", "H 1.374 -2.472 -0.883", "H 3.623 -2.266 -0.088", "H 2.623 -0.422 2.609", "H -1.578 -0.024 1.672", "H -0.813 -2.307 1.619", "H -0.576 -1.003 3.624", "H 0.235 2.685 1.008", "H 2.060 2.329 -0.551", "H 2.504 2.882 1.730", "H 1.289 1.010 -2.240", "H -3.286 0.476 -0.617", "H -3.007 -0.988 -0.985", "H -0.867 -0.933 -1.359", "H -1.081 -2.461 -1.008", "H -1.300 1.337 -0.776", "H -2.002 2.338 0.223"], "saddle 1": ["Si 2.439 -1.780 -0.573", "Ge 1.886 -0.374 1.276", "Si 0.254 -1.472 2.634", "Si 1.147 1.832 0.756", "O -0.239 0.605 -0.884", "O 0.491 0.485 -2.140", "O -3.957 0.327 -1.413", "O -1.844 -1.467 -0.974", "O -2.048 2.384 -1.444", "H 3.236 -1.062 -1.602", "H 1.232 -2.362 -1.210", "H 3.273 -2.910 -0.074", "H 3.166 -0.293 2.158", "H -1.028 -1.629 1.898", "H 0.711 -2.827 3.049", "H -0.023 -0.686 3.867", "H -0.250 2.134 1.151", "H 1.569 2.369 -0.566", "H 1.947 2.687 1.709", "H 1.174 1.175 -2.053", "H -3.390 1.132 -1.427", "H -3.306 -0.391 -1.244", "H -1.186 -0.701 -0.907", "H -1.840 -1.875 -0.096", "H -1.317 1.715 -1.203", "H -2.095 2.985 -0.687"], "intermediate 1": ["Si -0.102 2.555 -1.748", "Ge -1.456 2.098 0.190", "Si -3.556 1.557 -0.850", "Si -0.271 0.166 1.518", "O 0.775 -1.114 2.300", "O 0.118 -2.413 2.310", "O 3.198 -1.218 1.106", "O 2.093 -1.396 -1.384", "O 0.600 -3.386 -0.193", "H 1.155 3.283 -1.396", "H 0.342 1.268 -2.369", "H -0.729 3.341 -2.854", "H -1.735 3.551 0.731", "H -4.094 2.576 -1.802", "H -3.446 0.289 -1.633", "H -4.642 1.323 0.149", "H 0.880 1.087 1.746", "H -1.373 0.095 2.512", "H -0.457 -0.608 0.263", "H 0.320 -2.775 1.404", "H 3.656 -0.403 1.360", "H 2.336 -1.195 1.601", "H 2.559 -1.211 -0.529", "H 1.549 -0.612 -1.554", "H 1.178 -4.164 -0.191", "H 1.106 -2.694 -0.686"], "held point 1": ["Si -1.914 3.607 -1.969", "Ge -1.873 3.387 0.448", "Si -3.695 1.781 0.434", "Si 0.199 0.185 1.286", "O 1.062 -1.262 1.516", "O 0.202 -2.368 1.125", "O 1.102 -2.892 -1.291", "O 3.744 -1.970 1.524", "O 3.793 -3.048 -0.987", "H -1.046 4.723 -2.470", "H -1.356 2.384 -2.632", "H -3.227 3.833 -2.660", "H -2.825 4.646 0.713", "H -3.252 0.459 -0.115", "H -4.195 1.456 1.810", "H -4.943 2.099 -0.337", "H 1.181 1.191 1.743", "H -1.019 0.155 2.121", "H -0.137 0.320 -0.147", "H 0.544 -2.578 0.198", "H 0.922 -2.149 -1.888", "H 2.092 -2.956 -1.243", "H 3.886 -2.598 2.249", "H 2.794 -1.722 1.583", "H 4.103 -3.966 -0.955", "H 3.857 -2.718 -0.055"], "intermediate 2": ["Si -0.780 -1.976 -0.726", "Ge -2.117 -0.217 0.280", "Si -3.029 0.509 -1.848", "Si 0.950 2.290 -1.255", "O 1.704 1.350 -0.067", "O 1.810 2.154 1.141", "O 2.903 -1.087 0.468", "O 1.425 -1.622 2.721", "O 0.131 0.811 2.629", "H 0.406 -1.427 -1.456", "H -1.434 -2.890 -1.720", "H -0.193 -2.904 0.295", "H -3.351 -1.181 0.606", "H -4.098 1.549 -1.697", "H -3.654 -0.532 -2.729", "H -1.998 1.159 -2.717", "H 0.905 1.370 -2.410", "H 1.782 3.482 -1.537", "H -0.395 2.695 -0.801", "H 1.161 1.665 1.751", "H 2.493 -0.237 0.193", "H 2.680 -1.707 -0.243", "H 0.783 -2.310 2.486", "H 1.969 -1.501 1.903", "H -0.619 0.632 2.006", "H 0.567 -0.073 2.728"], "saddle 2": ["Si -3.122 0.067 -0.236", "Ge -1.408 1.112 1.115", "Si -1.283 3.141 -0.203", "Si 3.543 -0.461 1.100", "O 2.259 -1.434 0.636", "O 0.987 -0.531 0.934", "O -0.708 -2.655 1.656", "O 1.818 -2.508 -1.941", "O 0.362 -0.098 -1.734", "H -3.650 -1.195 0.373", "H -4.344 0.847 -0.614", "H -2.547 -0.373 -1.552", "H -2.383 1.679 2.244", "H -2.553 3.842 -0.581", "H -0.456 4.200 0.460", "H -0.592 2.882 -1.507", "H 3.597 0.766 0.270", "H 4.739 -1.306 0.864", "H 3.435 -0.096 2.531", "H 0.597 0.794 -2.036", "H -0.176 -1.863 1.420", "H 2.075 -2.325 -1.015", "H 1.286 -1.714 -2.148", "H 0.720 -0.315 -0.004", "H -1.596 -2.305 1.818", "H -0.603 -0.151 -1.849"], "the products' complex": ["Si -1.569 1.282 2.220", "Ge 0.661 0.407 2.034", "Si 0.762 -1.963 2.399", "Si 0.406 -2.274 -1.718", "O 0.062 2.853 -0.995", "O 0.283 -0.685 -1.499", "O 1.333 0.792 0.379", "O -1.821 0.873 -1.713", "O 1.352 1.171 -3.131", "H -1.604 2.736 1.919", "H -2.478 0.574 1.281", "H -2.064 1.066 3.606", "H 1.619 1.159 2.985", "H 0.460 -2.247 3.828", "H -0.246 -2.653 1.555", "H 2.111 -2.492 2.075", "H 0.726 -2.636 -3.136", "H 1.483 -2.891 -0.882", "H -0.853 -3.010 -1.380", "H -2.438 0.658 -0.998", "H 0.590 2.242 -0.430", "H 0.949 0.173 -0.322", "H -1.070 0.208 -1.623", "H 1.057 1.948 -2.622", "H -0.705 2.292 -1.246", "H 0.995 0.417 -2.586"], "saddle 3": ["Si -2.492 -1.474 -1.577", "Ge -1.689 0.654 -0.779", "Si -1.928 0.392 1.603", "Si 0.522 1.745 -2.236", "O 2.603 1.256 -0.514", "O 1.021 1.056 -0.744", "O 1.693 -1.647 2.288", "O 1.231 -1.674 -0.400", "O 2.395 1.000 2.227", "H -1.523 -2.558 -1.223", "H -2.602 -1.506 -3.066", "H -3.815 -1.938 -1.058", "H -2.933 1.577 -1.113", "H -1.150 -0.781 2.098", "H -3.326 0.191 2.095", "H -1.404 1.576 2.349", "H 1.861 2.193 -2.742", "H -0.265 3.008 -2.207", "H 0.043 0.863 -3.336", "H 1.074 -0.716 -0.574", "H 2.167 0.041 2.328", "H 0.831 -1.718 2.726", "H 1.488 -1.727 1.320", "H 0.401 -2.112 -0.644", "H 3.230 1.113 2.705", "H 2.568 1.185 0.474"], "saddle 4": ["Si 0.891 0.565 3.085", "Ge 0.582 0.627 0.713", "Si 2.361 1.931 -0.209", "Si -1.518 1.663 0.239", "O -1.755 -2.365 -0.598", "O -1.686 -2.356 0.847", "O 0.251 -0.446 -2.994", "O 0.649 -3.017 -1.698", "O -1.799 -0.027 -1.288", "H 2.192 -0.054 3.457", "H -0.189 -0.218 3.746", "H 0.864 1.941 3.649", "H 0.751 -0.819 0.193", "H 3.693 1.363 0.135", "H 2.264 2.011 -1.690", "H 2.304 3.317 0.329", "H -1.665 2.460 -1.006", "H -1.338 2.815 1.228", "H -2.751 1.063 0.809", "H -0.752 -2.139 1.023", "H -0.517 -0.217 -2.401", "H 0.517 -1.328 -2.668", "H -0.215 -2.827 -1.247", "H 1.320 -2.818 -1.028", "H -1.813 -1.269 -0.891", "H -2.641 0.144 -1.735"], "saddle 5": ["Si 0.675 0.973 3.118", "Ge 0.430 0.395 0.799", "Si 2.420 1.297 -0.193", "Si -1.725 1.469 0.059", "O -1.528 -2.442 -0.766", "O -1.570 -2.635 0.659", "O 0.122 -0.207 -3.075", "O 1.074 -2.576 -1.768", "O -1.890 0.128 -1.124", "H 1.981 0.550 3.702", "H -0.389 0.350 3.959", "H 0.576 2.445 3.330", "H 0.731 -1.151 0.810", "H 2.788 0.600 -1.456", "H 2.225 2.736 -0.531", "H 3.619 1.232 0.694", "H -2.617 2.300 -0.862", "H -1.039 2.735 0.597", "H -2.603 1.108 1.214", "H -0.715 -2.257 0.953", "H -0.569 -0.027 -2.401", "H 0.565 -1.009 -2.726", "H 0.176 -2.612 -1.364", "H 1.634 -2.224 -1.058", "H -1.705 -1.451 -0.876", "H -2.665 0.273 -1.694"]}, "run_times": ["search by a learned potential (OrbMol-v2) plus a model of solvation (26 atoms): 818 s on 32 vCPUs (AMD EPYC).", "convergence of saddles, with the descents to their ends, by B3LYP-D4 in C-PCM water, in PySCF, 7 runs (26 atoms): 627 to 1,022 s each on 8 vCPUs (AMD EPYC, Intel Xeon).", "relaxation of the lowest candidates by B3LYP-D4 in C-PCM water, in PySCF, 5 runs (26 atoms): 129 to 617 s each on 8 vCPUs (AMD EPYC, Intel Xeon).", "vibrations by B3LYP-D4 in C-PCM water, in PySCF, 12 runs (14 to 26 atoms): 105 to 1,395 s each on 16 vCPUs (AMD EPYC, Intel Xeon).", "def2-TZVPD single points in PySCF, in four functionals in SMD water, and in ωB97M-V also in C-PCM and a vacuum, 17 runs (3 to 26 atoms): 18 to 1,338 s each on 4 vCPUs (AMD EPYC, Intel Xeon).", "search by a learned potential (OrbMol-v2) plus a model of solvation, 4 runs (12 to 15 atoms): 23 to 329 s each on 16 vCPUs (AMD EPYC).", "relaxation of the lowest candidates by B3LYP-D4 in C-PCM water, in PySCF, 6 runs (3 to 15 atoms): 17 to 232 s each on 4 vCPUs (AMD EPYC, Intel Xeon).", "vibrations by B3LYP-D4 in C-PCM water, in PySCF, 4 runs (3 to 12 atoms): 7 to 170 s each on 4 vCPUs (AMD EPYC).", "search by a learned potential (OrbMol-v2) plus a model of solvation, with no result as it stopped with an error: 42 s on 16 vCPUs (Intel Xeon).", "search by a learned potential (OrbMol-v2) plus a model of solvation, 2 runs (3 to 4 atoms): 10 to 60 s each on 4 vCPUs (AMD EPYC)."]}